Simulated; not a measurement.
{"formula": "Sr2Ir5B4", "space_group": "Fmmm", "property": "plasma frequency and Fermi velocity", "method": {"name": "r²SCAN", "program": "The DFT code and BoltzTraP2 26.3.1", "known_error": "In our tests on 28 metals, its plasma frequencies missed the measured ones by 13% in the median and were mostly too high, most of all in the magnets Fe and FeSn, at 1.7 and 2.6 times the measured."}, "notes": ["BoltzTraP2 interpolated the bands from 636 irreducible k-points. The sums over the Fermi surface are at 300 K, without spin–orbit coupling. The plasma frequency is Drude's, unscreened. All electrons are taken to have one mean free path λ, which isn't calculated. Correlations that make electrons heavier are left out."], "values": {"plasma_frequency_eV": 3.39, "rms_fermi_velocity_1e5_m_per_s": 3.95, "resistivity_times_mean_free_path_1e-16_ohm_m2": 20.6, "lowest_plasma_frequency_eV": 3.1, "highest_plasma_frequency_eV": 3.55, "resistivity_times_mean_free_path_along_best_axis_1e-16_ohm_m2": 19.6, "resistivity_times_mean_free_path_along_worst_axis_1e-16_ohm_m2": 22.2}, "structure": {"cell": {"a": 5.563, "b": 10.104, "c": 11.3}, "sites": [["Sr", "8i", 0, 0, 0.3577], ["Ir", "4a", 0, 0, 0], ["Ir", "8e", 0.25, 0.25, 0], ["Ir", "8f", 0.25, 0.25, 0.25], ["B", "16m", 0, 0.1622, 0.1296]], "relaxed_in": "r²SCAN", "starting_structure": "a calculated one, made by putting other elements into a structure from the Materials Project or the Crystallography Open Database and relaxing it with the learned potential PET-OMat"}, "ground_state": {"method": "r²SCAN", "program": "dft", "energy_above_hull_meV_per_atom": 13, "magnetic_order": "none"}, "notes_on_the_results": {"notes": ["The plasma frequency is 3.55 eV along c, 3.49 along a and 3.10 along b, with a root mean square of 3.39. On their own k-mesh, these sums have 0.41 states per eV and atom at the Fermi level.", "The resistivity times λ is 19.6 × 10⁻¹⁶ Ω m² along a, 20.2 along c and 22.2 along b, with a harmonic mean of 20.6."]}, "run_times": {"this_property": ["r²SCAN single point with band energies, 5 runs (11 atoms, 7×7×7 k-mesh): from 9 s (bands at 99 k-points) to 19 s (bands at 320 k-points) on 16 vCPUs (AMD EPYC), summing to 66 s.", "BoltzTraP2, band interpolation and Boltzmann transport, 3 runs (11 atoms, 5 bands): from 7 s (99 irreducible k-points) to 10 s (636 irreducible k-points) on 4 vCPUs (AMD EPYC), summing to 24 s.", "Together these used 19 vCPU-minutes."]}}